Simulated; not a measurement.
{"material": "amorphous SiO₂/largely crystalline HfO₂ with an oxide layer of 75% Tb and 25% Ti", "family": "dipole layers between amorphous silica and largely crystalline hafnia", "design": {"dopant": "Ti", "codopant": "Tb", "share": 75}, "added_cations_1e14_per_cm2": {"Tb": 5.44, "Ti": 1.81}, "method": "Learned potentials made this structure. NEP89 quenched the two films, and PET-MAD relaxed them, and then, with every mass set to 25 u, melted the middle of the stack at 5000 K, held it at 3200 K for 4.5 ps, cooled it to 1400 K in 9 ps and then to 100 K, and relaxed it. r²SCAN in our DFT code at 500 eV (PAW, Γ point, dipole correction) then relaxed it for up to 12 steps, towards 0.12 eV/Å. Atoms tagged 0 stayed where the potentials put them, and those tagged 2 moved as one body. The undoped stacks' and crystalline oxides' values were calculated beforehand in our DFT code, with the same PAW files. A threshold shift is the vacuum step of a blank, which is the same stack with a layer of HfO₂, less this stack's. The learned potential is poor for open 4f shells, so it melted Y in place of Tb, and only the DFT relaxation tells the two apart. There Tb is trivalent, with its 4f electrons held in the core, so their levels are left out of the gap.", "check_against_measurements": "This method missed its check: for six elements, differences between mean shifts were 0.32 V off, where 0.25 was allowed and predicting no change gives 0.44. That supports a large change's direction, and not its size. The other quantities are unchecked. No measured shift was compared for Tb. Measured with Ti alone, in other stacks: about +0.25 V for 1 nm of its oxide (Maeng et al., Applied Physics Letters 96, 082905, 2010).", "limits": "There is no silicon channel, gate metal or fixed charge, and the layer was put at the interface by hand. The potentials have no explicit long-range electrostatics. PET-MAD's energies favour large dipoles more than r²SCAN's do, so it probably exaggerates differences between layers. The slab's free faces can set its gap. The melt's height is fixed by an assumed volume for each oxide, which the added thickness mostly repeats.", "note": "This is one small glass. Its step scatters from glass to glass by 0.6 to 1.2 V, depending on the layer, so only the mean of many is a prediction. A state's shares are as our DFT code divides it among the atoms, and another division would give other shares.", "caution": "Some of these results are doubtful; see the notes after them.", "zero_of_the_shifts": "The blank only adds HfO₂ to HfO₂, which should shift nothing, yet its vacuum step lies 0.26 ± 0.05 V from that of the stack with no layer, for an unknown cause. So the zero of these shifts is unsure by about that much, and those from the blank were mostly more negative than the measured ones. This layer's mean shift is negative from the blank and positive from the stack with no layer, so the calculation doesn't show which way it moves a threshold.", "threshold_shift_of_all_cells_V": {"mean": -0.257, "standard_error": 0.068, "cells": 128, "mean_from_the_stack_with_no_layer": 0.008}, "r2SCAN": {"vacuum_step_hafnia_less_silica_eV": 0.235, "slab_gap_eV": 3.671, "highest_filled_state_shares": {"O": 0.95, "Si": 0.0, "Hf": 0.04, "Tb": 0.0, "Ti": 0.01}, "lowest_empty_state_shares": {"O": 0.56, "Si": 0.32, "Hf": 0.0, "Tb": 0.01, "Ti": 0.11}, "threshold_shift_V": -1.755, "largest_force_left_eV_per_angstrom": 0.206, "dopants": {"Tb": {"effective_coordination_number": 5.44, "oxygen_bond_angstrom": 2.311, "share_of_its_oxygens_on_Si": 0.5, "share_of_its_oxygens_on_Hf": 0.46}, "Ti": {"effective_coordination_number": 4.38, "oxygen_bond_angstrom": 1.877, "share_of_its_oxygens_on_Si": 0.22, "share_of_its_oxygens_on_Hf": 0.44}}, "Si_O_Si_bridges": 41, "oxygens_on_one_Si": 13, "O_O_bonds": 0}, "structure_from_the_learned_potentials": {"cell_angstrom": [10.5, 10.5, 29.0], "elements": "O Si O Si O O O Si O O Si Si O O Si Si O Si O Si O O O O O O Si O O Si Si O Si O O O O O O O O O Si O Si Si Si Si O O O O O O O O Si Si O O O O Si Si O O Si O O O O Si O O Hf O Hf O O O O O O O Hf Hf O Hf O O O O O O O O O O O Hf O Hf O O O Hf Hf O Hf O Hf O O O O Hf O O O O O Hf Hf Hf O Hf O Hf O O O O O Hf Hf O Hf Hf Hf O Hf O Hf O Tb O Tb O O O O O O O Tb O O Tb O Ti Tb Tb Ti O O", "tags": "100110101110011100010110001110011100100000011001011110001000101100111110121121111111111222122111222222212111222122212121222111112221211222211122111111111111111111111", "positions_angstrom": [[5.974, 7.94, 13.689], [8.084, 5.656, 6.511], [2.458, 1.23, 7.708], [2.346, 0.022, 11.766], [3.996, 5.927, 9.812], [4.621, 7.228, 5.416], [2.314, 3.681, 9.691], [8.967, 0.831, 7.096], [10.346, 5.862, 14.781], [5.773, 8.12, 10.477], [4.347, 2.106, 13.28], [7.81, 8.662, 6.713], [7.625, 8.585, 8.346], [8.557, 6.44, 10.572], [2.644, 5.129, 10.485], [6.225, 8.834, 9.196], [8.011, 5.58, 8.14], [2.859, 3.557, 5.678], [8.404, 7.239, 6.184], [8.908, 6.269, 12.152], [5.014, 1.647, 7.154], [9.725, 7.51, 12.703], [3.046, 9.1, 11.649], [6.356, 9.006, 6.081], [0.539, 3.223, 7.876], [4.599, 8.04, 7.88], [6.432, 2.084, 11.217], [9.496, 4.119, 9.819], [9.709, 4.754, 12.294], [5.016, 5.669, 5.83], [3.93, 6.607, 8.306], [6.691, 0.574, 11.679], [1.223, 7.35, 9.144], [5.357, 1.273, 14.34], [9.648, 1.973, 6.147], [4.716, 5.544, 7.408], [1.615, 0.544, 10.317], [10.43, 6.488, 8.864], [6.643, 5.344, 5.746], [5.637, 10.237, 8.67], [2.336, 6.854, 8.064], [2.965, 3.714, 7.29], [6.07, 1.26, 8.301], [7.748, 3.026, 11.419], [9.048, 6.21, 15.752], [10.417, 3.417, 6.357], [4.815, 8.59, 6.35], [10.078, 0.63, 12.213], [9.85, 0.458, 8.39], [9.741, 10.269, 10.849], [6.583, 5.061, 18.244], [0.998, 10.491, 12.768], [1.72, 6.576, 10.499], [3.967, 4.629, 5.083], [7.546, 1.38, 7.654], [0.984, 8.976, 8.955], [6.509, 6.392, 13.999], [3.644, 0.997, 6.565], [3.87, 9.921, 6.135], [9.304, 4.615, 6.126], [0.264, 2.561, 14.819], [1.226, 3.705, 5.375], [9.132, 5.638, 9.318], [9.271, 3.494, 11.309], [8.76, 9.914, 6.308], [3.258, 1.998, 5.319], [0.293, 10.326, 9.584], [4.446, 9.256, 16.42], [5.994, 2.156, 9.63], [10.213, 2.232, 11.773], [3.333, 1.11, 12.451], [2.073, 2.758, 8.242], [6.69, 7.901, 18.222], [3.165, 9.17, 22.095], [6.709, 6.502, 19.752], [8.55, 0.165, 19.371], [1.412, 8.055, 22.38], [1.453, 7.896, 20.218], [10.064, 8.054, 18.386], [4.714, 0.046, 19.684], [6.596, 2.523, 18.29], [5.143, 5.506, 13.881], [6.385, 0.112, 17.826], [2.762, 7.642, 14.132], [3.105, 1.362, 19.792], [3.177, 6.444, 19.745], [4.939, 7.816, 20.176], [10.163, 0.142, 23.483], [8.412, 4.24, 23.909], [4.91, 4.239, 23.917], [1.416, 0.203, 19.164], [8.414, 1.434, 23.858], [1.415, 9.494, 23.907], [7.518, 0.144, 15.526], [7.473, 6.032, 15.268], [1.19, 5.494, 19.366], [10.162, 9.17, 22.094], [8.411, 9.492, 23.909], [4.912, 6.682, 23.859], [3.164, 5.39, 23.485], [10.16, 1.392, 21.898], [3.165, 0.139, 23.486], [1.41, 6.684, 23.852], [8.599, 5.263, 19.723], [1.408, 1.435, 23.856], [10.135, 1.464, 19.709], [10.074, 6.638, 19.835], [8.027, 2.608, 16.219], [6.663, 0.14, 23.485], [3.165, 3.92, 22.094], [8.411, 2.804, 22.383], [4.329, 6.38, 16.138], [6.659, 3.921, 22.096], [3.164, 1.393, 21.903], [4.913, 9.491, 23.912], [8.296, 3.907, 18.232], [6.657, 6.644, 21.903], [10.106, 2.796, 18.224], [6.66, 9.171, 22.093], [1.41, 2.514, 20.298], [10.162, 6.642, 21.899], [8.411, 8.055, 22.383], [6.661, 5.389, 23.487], [1.317, 8.895, 18.297], [4.91, 2.552, 20.26], [6.289, 1.623, 16.33], [8.334, 7.731, 20.357], [9.407, 1.321, 15.431], [1.415, 4.242, 23.909], [3.164, 6.643, 21.902], [4.916, 1.434, 23.861], [4.935, 5.319, 20.149], [8.414, 6.681, 23.853], [4.921, 3.912, 18.648], [5.049, 9.014, 18.371], [10.164, 3.918, 22.094], [4.912, 8.053, 22.384], [1.414, 2.804, 22.382], [10.164, 5.39, 23.482], [8.353, 2.564, 20.203], [6.732, 1.12, 19.727], [9.179, 7.848, 15.829], [4.912, 2.803, 22.386], [6.661, 1.395, 21.901], [8.37, 9.276, 17.441], [7.441, 5.993, 12.74], [1.561, 3.977, 17.78], [9.058, 0.428, 13.461], [9.262, 5.284, 17.075], [10.082, 0.064, 16.75], [2.792, 5.041, 12.071], [5.281, 2.769, 12.121], [5.108, 3.457, 16.374], [3.189, 7.953, 18.28], [6.793, 10.063, 13.546], [3.5, 3.23, 14.055], [3.26, 2.502, 18.209], [0.473, 8.026, 14.409], [3.382, 5.116, 18.235], [4.149, 4.665, 15.369], [4.004, 7.268, 12.323], [1.245, 4.182, 13.9], [3.379, 7.883, 15.918], [2.312, 4.647, 15.753], [1.592, 8.428, 16.343]]}, "structure_after_r2SCAN": {"cell_angstrom": [10.5, 10.5, 29.0], "elements": "O Si O Si O O O Si O O Si Si O O Si Si O Si O Si O O O O O O Si O O Si Si O Si O O O O O O O O O Si O Si Si Si Si O O O O O O O O Si Si O O O O Si Si O O Si O O O O Si O O Hf O Hf O O O O O O O Hf Hf O Hf O O O O O O O O O O O Hf O Hf O O O Hf Hf O Hf O Hf O O O O Hf O O O O O Hf Hf Hf O Hf O Hf O O O O O Hf Hf O Hf Hf Hf O Hf O Hf O Tb O Tb O O O O O O O Tb O O Tb O Ti Tb Tb Ti O O", "tags": "100110101110011100010110001110011100100000011001011110001000101100111110121121111111111222122111222222212111222122212121222111112221211222211122111111111111111111111", "positions_angstrom": [[5.953, 8.067, 13.523], [8.084, 5.656, 6.511], [2.458, 1.23, 7.708], [2.382, 0.096, 11.588], [3.994, 5.916, 9.803], [4.621, 7.228, 5.416], [2.309, 3.675, 9.671], [8.967, 0.831, 7.096], [10.124, 6.084, 14.563], [5.743, 8.09, 10.443], [4.274, 2.211, 13.112], [7.81, 8.662, 6.713], [7.625, 8.585, 8.346], [8.412, 6.358, 10.476], [2.631, 5.123, 10.452], [6.231, 8.839, 9.198], [8.011, 5.58, 8.14], [2.859, 3.557, 5.678], [8.404, 7.239, 6.184], [8.821, 6.314, 12.039], [5.014, 1.647, 7.154], [9.612, 7.642, 12.349], [3.06, 9.188, 11.358], [6.356, 9.006, 6.081], [0.539, 3.223, 7.876], [4.599, 8.04, 7.88], [6.431, 2.138, 11.179], [9.552, 4.103, 9.769], [9.667, 4.822, 12.204], [5.016, 5.669, 5.83], [3.93, 6.607, 8.306], [6.697, 0.634, 11.651], [1.221, 7.361, 9.14], [5.279, 1.375, 14.161], [9.648, 1.973, 6.147], [4.716, 5.544, 7.408], [1.597, 0.65, 10.189], [10.43, 6.488, 8.864], [6.643, 5.344, 5.746], [5.637, 10.237, 8.67], [2.336, 6.854, 8.064], [2.965, 3.714, 7.29], [6.07, 1.26, 8.301], [7.773, 3.041, 11.358], [8.874, 6.468, 15.559], [10.417, 3.417, 6.357], [4.815, 8.59, 6.35], [10.13, 0.685, 12.229], [9.85, 0.458, 8.39], [9.764, 10.352, 10.847], [6.264, 5.281, 17.842], [1.088, 10.532, 12.654], [1.736, 6.598, 10.485], [3.967, 4.629, 5.083], [7.546, 1.38, 7.654], [0.984, 8.976, 8.955], [6.406, 6.519, 13.869], [3.644, 0.997, 6.565], [3.87, 9.921, 6.135], [9.304, 4.615, 6.126], [0.216, 2.746, 14.9], [1.226, 3.705, 5.375], [9.139, 5.614, 9.289], [9.283, 3.518, 11.263], [8.76, 9.914, 6.308], [3.258, 1.998, 5.319], [0.29, 10.345, 9.567], [4.183, 9.44, 15.961], [5.985, 2.19, 9.596], [10.251, 2.311, 11.826], [3.37, 1.198, 12.2], [2.073, 2.758, 8.242], [6.25, 8.105, 17.759], [2.781, 9.464, 21.612], [6.334, 6.75, 19.314], [8.086, 0.382, 19.115], [1.028, 8.349, 21.897], [1.072, 8.121, 19.749], [9.77, 8.174, 17.903], [4.33, 0.319, 19.273], [6.26, 2.766, 17.935], [5.027, 5.675, 13.609], [5.998, 0.334, 17.455], [2.549, 7.78, 13.828], [2.731, 1.644, 19.355], [2.768, 6.698, 19.293], [4.549, 8.102, 19.728], [9.779, 0.436, 23.0], [8.028, 4.534, 23.426], [4.527, 4.533, 23.434], [1.168, 0.365, 19.011], [8.03, 1.728, 23.375], [1.031, 9.788, 23.424], [7.565, 0.46, 15.489], [7.283, 6.155, 15.188], [0.854, 5.668, 19.012], [9.778, 9.464, 21.611], [8.027, 9.786, 23.426], [4.528, 6.976, 23.376], [2.78, 5.684, 23.002], [9.776, 1.686, 21.415], [2.781, 0.433, 23.003], [1.026, 6.978, 23.369], [8.171, 5.509, 19.431], [1.025, 1.729, 23.372], [9.81, 1.55, 19.205], [9.72, 6.802, 19.359], [7.764, 2.992, 15.902], [6.279, 0.434, 23.002], [2.781, 4.214, 21.611], [8.027, 3.098, 21.9], [4.145, 6.602, 15.808], [6.275, 4.215, 21.613], [2.78, 1.687, 21.42], [4.529, 9.785, 23.429], [7.939, 4.143, 17.954], [6.273, 6.938, 21.42], [9.706, 2.835, 17.608], [6.276, 9.465, 21.61], [0.981, 2.802, 19.754], [9.778, 6.936, 21.416], [8.027, 8.349, 21.9], [6.277, 5.683, 23.004], [0.902, 9.216, 17.866], [4.53, 2.838, 19.809], [6.096, 1.891, 16.032], [7.971, 8.034, 19.814], [9.344, 1.701, 15.752], [1.031, 4.536, 23.426], [2.78, 6.937, 21.418], [4.532, 1.728, 23.378], [4.557, 5.604, 19.69], [8.03, 6.975, 23.37], [4.552, 4.178, 18.215], [4.655, 9.266, 17.967], [9.78, 4.212, 21.611], [4.529, 8.347, 21.901], [1.03, 3.098, 21.899], [9.78, 5.684, 22.999], [8.084, 2.849, 19.702], [6.297, 1.347, 19.339], [8.882, 8.125, 15.455], [4.528, 3.097, 21.903], [6.277, 1.689, 21.418], [8.006, 9.417, 17.3], [7.403, 6.03, 12.698], [1.191, 4.192, 17.344], [9.187, 0.406, 13.499], [9.134, 5.604, 16.946], [9.943, 0.284, 17.111], [2.711, 5.018, 12.024], [5.289, 2.894, 12.031], [4.873, 3.701, 16.044], [2.814, 8.2, 17.804], [6.923, 10.126, 13.529], [3.344, 3.275, 13.862], [2.897, 2.744, 17.735], [0.277, 8.291, 14.057], [3.001, 5.36, 17.798], [3.939, 4.906, 15.047], [3.975, 7.36, 12.148], [1.085, 4.272, 13.642], [3.092, 8.079, 15.619], [2.108, 4.951, 15.372], [1.313, 8.85, 15.922]]}, "notes_on_the_results": {"known_limit": "Where our DFT code holds a lanthanide's 4f shell in the core, it uses pslibrary's PAW files with an added f projector. That projector was set by agreement with VASP, so a repeat in VASP isn't wholly independent. "}, "run_times": ["melt and quench of 2 cells with the learned potential PET-MAD, 64 runs (165 atoms): 2,053 to 5,616 s each on 4 vCPUs (AMD EPYC, Intel Xeon).", "r²SCAN relaxation in our DFT code, 128 runs (165 atoms): 130 to 933 s each on 16 vCPUs (AMD EPYC, Intel Xeon).", "HSE06 single point in our DFT code, 4 runs (165 atoms): 661 to 766 s each on 16 vCPUs (AMD EPYC)."]}